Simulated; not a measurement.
{"formula": "Ba2InSn7", "space_group": "P-4m2", "property": "optical response and colour of a metal", "method": {"name": "r²SCAN", "program": "dft", "known_error": "In our tests on 21 metals, its reflectance near 633 nm missed the measured one by 4 percentage points in the median, but by 19 to 28 in copper, TiN and AuAl₂, and in an earlier test by 38 in VN."}, "notes": ["The spectrum is that of independent particles, without local fields or spin–orbit coupling. The free electrons' damping isn't calculated, but taken as 0.1 eV. The transitions between bands are smeared by 0.1 eV, and their lifetimes, which would smooth peaks and dips, are left out.", "A reflectance is a flat surface's at normal incidence, and the colour is that of its mirror reflection in daylight. They and ε are means over polarisations. The film is free-standing and has that mean ε, and the sunlight is AM1.5G. The sphere is far smaller than the wavelength, and a value for a range is a mean over photon energy. The dip is the lowest clear local minimum from 390 to 750 nm, and its place is only rough.", "The lowest plasmon is taken as the first energy at which ε₁ rises through zero with an ε₂ under 2, or under 5 if that zero is sharp. The strongest peak of energy loss can lie far higher. Over 8 eV ε₁ often grazes zero, so the plasmon can be many eV wide, and another zero could have counted. Its energy hasn't been tested against measurement.", "The remaining notes are on the crystal's structure and ground state.", "r²SCAN puts grey tin, the reference for Sn, about 0.1 eV per atom too far below white tin, the metal (against the real difference in Mehl et al., arXiv:2010.07168). So a metal's formation energy can be about 0.1 eV too high for each Sn atom, as our fit to measured intermetallics also finds, with a wide scatter. That changes its energy above the hull only where elemental Sn is a competing phase."], "structure": {"cell": {"a": 5.568, "c": 10.468}, "sites": [["Ba", "2g", 0, 0.5, 0.2494], ["In", "1a", 0, 0, 0], ["Sn", "1b", 0.5, 0.5, 0], ["Sn", "1c", 0.5, 0.5, 0.5], ["Sn", "1d", 0, 0, 0.5], ["Sn", "2g", 0, 0.5, 0.609], ["Sn", "2g", 0, 0.5, 0.8877]], "relaxed_in": "r²SCAN", "starting_structure": "a calculated one from the Alexandria database"}, "values": {"unscreened_plasma_energy_of_free_electrons_eV": 4.96, "least_unscreened_plasma_energy_over_polarisations_eV": 1.55, "polarisation_of_plasmon_and_onset": "across c", "lowest_plasmon_eV": 11.07, "interband_onset_eV": null, "reflectance_percent": {"450 nm": 65, "550 nm": 62, "633 nm": 60, "650 nm": 60}, "permittivity_at_633_nm": {"ε1": -0.6, "ε2": 21}, "dip_in_reflectance": {"wavelength_nm": 660, "reflectance_percent": 60}, "interband_ε2": {"0.5 eV": 60, "0.75 eV": 37, "1 eV": 29, "1.25 eV": 25, "1.5 eV": 20, "2 eV": 21, "3 eV": 13, "5 eV": 5.2}, "plasmonic_quality_−ε1/ε2_at_633_nm": 0.03, "colour_CIELAB": {"L*": 83, "a*": 0, "b*": -2, "C*": 2}, "sunlight_absorbed_by_an_opaque_piece_percent": 36, "daylight_through_a_10_nm_film_percent": 20, "width_of_hyperbolic_range_eV": 0.06, "absorption_of_a_small_sphere_in_water_um2_per_um3": {"400 to 700 nm": 12, "700 to 1350 nm": 3.8}, "mean_interband_ε2_from_800_to_2500_nm": 31}, "ground_state": {"method": "r²SCAN", "program": "dft", "energy_above_hull_meV_per_atom": 83, "magnetic_order": "none"}, "notes_on_the_results": {"notes": ["The free electrons' plasma energy is 4.96 eV (6.0 across c and 1.5 along c). The plasmon is given for light polarised across c, where the crystal conducts best. With the transitions between bands, the lowest plasmon lies at 11.07 eV, where that polarisation's ε₁ rises through zero and ε₂, with the free electrons' part, is 0.38.", "For light polarised across c, the ε₂ of the transitions between bands is already over 1 at 0.3 eV, the lowest energy that is looked at, so no onset is given. A clear window, in which it stays under 1 just above the plasmon, is looked for only where the plasmon lies under 5 eV.", "At 633 nm, by axis, ε is −11 + 22i across c and 20 + 18i along c. Depending on the polarisation, it reflects 66% across c and 49% along c, a contrast of 17 points.", "The absorption of a small sphere of it in water has no strong, clear peak between 0.5 and 5 eV, but rises to 86 μm² per μm³ by 5 eV. The sphere's plasmon needs ε₁ near −3.5 and a small ε₂.", "From 0.78 eV to 0.84 eV the crystal is hyperbolic: ε₁ is negative for one polarisation and positive for another, and in both larger in size than ε₂. The loss matters least at 0.80 eV, where ε is −54 + 51i across c and 15 + 14i along c. Its lower end is set by the positive ε₁, and just beyond it ε is 14 + 15i along c. Its upper end is set by the negative ε₁, and just beyond it ε is −48 + 48i across c."]}, "run_times": {"this_property": ["r²SCAN single point with independent-particle optics (10 atoms, 192 k-points, 48-point k-mesh for the optics, 166 bands, k·p interpolation between the k-points): 1.8 min on 4 vCPUs (AMD EPYC)."]}}